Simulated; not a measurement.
{"formula": "Mo2S3", "space_group": "P2_1/m", "property": "electric field gradients and quadrupole couplings", "method": {"name": "r²SCAN", "program": "dft", "known_error": "In our tests on 74 crystals, none a known magnet or with a U, 83 quadrupole couplings lay typically 10% from the measured ones, but small ones can be far off, and in four salts with nearly degenerate d orbitals Fe's Mössbauer splittings were mostly 1.6 to 3 times too large."}, "notes": ["The gradients are for atoms at rest. Vzz is the tensor's principal value of largest size. A coupling is the size of eQVzz/h, for the isotope's tabulated quadrupole moment Q (Stone, IAEA, INDC(NDS)-0833, 2021). A site's number counts its element's sites in the structure's order.", "The gradients are those of the magnetic state, whose order, uneven filling of the orbitals or slight distortion can give a site a gradient or an asymmetry that the structure's symmetry forbids. Where it makes a site's atoms differ, the largest is given. An NQR line leaves out the hyperfine field of that order, which would split it."], "caution": "Some of these results are doubtful; see the notes after them.", "structure": {"cell": {"a": 6.139, "b": 3.208, "c": 8.695, "beta": 102.68}, "sites": [["Mo", "2e", 0.1072, 0.25, 0.1232], ["Mo", "2e", 0.3148, 0.25, 0.511], ["S", "2e", 0.5042, 0.25, 0.3044], ["S", "2e", 0.7266, 0.25, 0.0142], ["S", "2e", 0.9706, 0.25, 0.6578]], "relaxed_in": "r²SCAN", "starting_structure": "a measured one from the Crystallography Open Database"}, "values": {"sites": {"Mo1": {"Vzz_1e21_V_per_m2": -7.94, "asymmetry": 0.16, "isotope": "95Mo", "quadrupole_coupling_size_MHz": 4.22, "highest_NQR_line_MHz": 1.26}, "Mo2": {"Vzz_1e21_V_per_m2": -1.9, "asymmetry": 0.42, "isotope": "95Mo", "quadrupole_coupling_size_MHz": 1.01, "highest_NQR_line_MHz": 0.294}, "S1": {"Vzz_1e21_V_per_m2": 3.22, "asymmetry": 0.71, "Vzz_axis": "at 61° to its shortest bond (to Mo)", "isotope": "33S", "quadrupole_coupling_size_MHz": 5.41, "highest_NQR_line_MHz": 2.92}, "S2": {"Vzz_1e21_V_per_m2": -4.67, "asymmetry": 0.04, "Vzz_axis": "at 38° to its shortest bond (to Mo)", "isotope": "33S", "quadrupole_coupling_size_MHz": 7.84, "highest_NQR_line_MHz": 3.92}, "S3": {"Vzz_1e21_V_per_m2": 1.41, "asymmetry": 0.43, "Vzz_axis": "along c", "isotope": "33S", "quadrupole_coupling_size_MHz": 2.37, "highest_NQR_line_MHz": 1.22}}}, "ground_state": {"method": "r²SCAN", "program": "dft", "energy_above_hull_meV_per_atom": 63, "magnetic_order": "ferromagnetic"}, "notes_on_the_results": {"notes": ["By Löwdin's projections, S1's p orbital along the axis of Vzz holds 1.43 electrons, and the two across it 1.45 each on average; S2's p orbital along the axis of Vzz holds 1.50 electrons, and the two across it 1.39 each on average; S3's p orbital along the axis of Vzz holds 1.52 electrons, and the two across it 1.53 each on average. These counts move charge from anions to cations, so they compare only between sites with like neighbours, and to about 0.03 electron. So small an imbalance says little about the gradient.", "At Mo1 and Mo2, a coarser mesh of k-points may change the gradient by up to a quarter, or by 0.04 × 10²¹ V/m² where it is small.", "The remaining notes are on the crystal's structure and ground state.", "DFT often gives a metal weak moments that the real one lacks, so this one's may not be real."]}, "run_times": {"this_property": ["r²SCAN single point with electric field gradients, 2 runs (10 atoms, spin-polarised): 62 s (2,380 k-points) and 63 s (1,144 k-points) on 16 vCPUs.", "r²SCAN single point (10 atoms, 528 k-points, spin-polarised): 28 s on 16 vCPUs (AMD EPYC).", "Together these used 41 vCPU-minutes."]}}